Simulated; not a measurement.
{"formula": "Pb(OH)I", "space_group": "Pnma", "property": "point defect", "of": {"defect": "Cl on O's site"}, "method": {"name": "HSE06 supercell at one k-point, with the atoms held where r²SCAN left them after a search in PBEsol, and corrected for its size", "program": "VASP 6.6.1, with our DFT code for the band gap and the permittivities, and pydefect 0.10.1 for the correction"}, "notes": ["Charges from +3 to −1 were calculated, in a supercell of 64 atoms whose images lie 11.6 Å apart. There, at one mean-value k-point, away from Γ, VASP relaxed 17 defect structures with PBEsol, and then, with r²SCAN, the best at each charge that the defect held. A relaxation stops, often at its first step in the second functional, once it is predicted to gain under 4 meV more in the first or 8 meV in the second, and that gain is counted. One that runs out of steps may have up to 50 meV left. The size correction (after Kumagai and Oba) uses a static permittivity of 16 to 40 by axis.", "Only the nearest neighbours are listed, so longer bonds may be left out.", "In such a compound of Pb, HSE06's gap may be too wide as well as too narrow, and the levels' depths err with it.", "The remaining notes are on the crystal's structure and ground state.", "The gap in r²SCAN is typically 20 to 30% too narrow, by our tests.", "With spin–orbit coupling a gap in r²SCAN is usually too narrow, so it needn't be nearer the real one than the gap without."], "values": {"host_band_gap_eV": 3.68, "stable_charges": [1, -1], "transition_levels": [{"charges": "+1/-1", "above_valence_band_eV": 2.11, "below_conduction_band_eV": 1.57}]}, "structure": {"cell": {"a": 7.913, "b": 4.233, "c": 10.558}, "sites": [["Pb", "4c", 0.1803, 0.25, 0.0794], ["O", "4c", 0.3858, 0.25, 0.4656], ["H", "4c", 0.3145, 0.25, 0.3911], ["I", "4c", 0.4483, 0.25, 0.819]], "relaxed_in": "r²SCAN", "starting_structure": "a calculated one from the Materials Project"}, "ground_state": {"method": "r²SCAN", "program": "our DFT code", "energy_above_hull_meV_per_atom": 0, "magnetic_order": "none"}, "notes_on_the_results": {"notes": ["VASP then ran HSE06 on three of the defect's structures and on the perfect cell, with the atoms held. Those are the states that were stable in r²SCAN or might become so, and the hybrid hasn't tested any other charge. The valence-band top is the perfect cell's highest level, moved by r²SCAN's step from its k-point to the true top, and the gap of 3.7 eV is HSE06's by our DFT code. These values leave out spin–orbit coupling, which narrows the ground state's gap by 0.61 eV.", "As the Fermi level rises through the gap, the defect's charge goes from +1 to −1. (+1/−1) lies 2.11 eV above the valence-band top and 1.57 eV below the conduction-band bottom. It takes more than one electron at once (negative U), and there the charge 0 lies 0.63 eV higher.", "Counting from the valence-band top, the study from r²SCAN's energies, in the same gap, has (+1/−1) at 2.12 eV.", "At a charge of +1, it has 1 H at 1.49 Å, where O had 1 H at 0.97 Å, and lies 0.5 Å off the site, and one H atom has moved 1.3 Å away from the defect's site. At a charge of −1, it has 3 Pb at 2.80 to 2.88 Å and 2 O at 3.19 Å, where O had 1 H at 0.97 Å, 3 Pb at 2.38 to 2.49 Å and 2 O at 2.88 Å (of which 1 H is now 4.10 Å away), and lies 0.5 Å off the site, and one H atom has moved 3.7 Å away from the defect's site."], "on_the_method": {"known_error": "Twenty donors' levels were 0.13 eV from measured ones on average, but the eight deeper than 0.1 eV were 0.3 off and the worst 1.2."}}, "run_times": {"this_property": ["Our DFT code, r²SCAN single point, 2 runs (16 atoms): 11 s (36 k-points) and 21 s (120 k-points) on 4 vCPUs (AMD EPYC).", "Our DFT code, HSE06 single point with band energies (16 atoms, 20 k-points, bands at 7 k-points): 1.8 min on 16 vCPUs (AMD EPYC).", "Our DFT code, r²SCAN single point with band energies (16 atoms, 72 k-points, bands at 4 k-points): 24 s on 4 vCPUs (Intel Xeon).", "Our DFT code, r²SCAN DFPT Γ-point phonons, permittivity and Born charges with their ground state (16 atoms, 36 k-points, further k-points of its own for the field's response): 91 s on 16 vCPUs (Intel Xeon).", "Our DFT code, r²SCAN DFPT Γ-point phonons with their ground state (16 atoms, 120 k-points): 77 s on 16 vCPUs (Intel Xeon).", "pydefect, finite-size charge corrections, 19 runs: 2 to 3 s each on 4 vCPUs, summing to 44 s.", "Its runs, timed or not, include those on the perfect crystal, and the semilocal search for the defect's structures."]}}